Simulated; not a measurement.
{"formula": "Sb2S6O21", "space_group": "P-1", "property": "one free layer's structure and bands, and the energy to peel it off the crystal", "method": {"name": "r²SCAN+rVV10, with HSE06 for the gap that is marked so", "program": "dft", "known_error": "In our tests its exfoliation energies lay within the wide scatter of measurements for three crystals and 35% under the one measurement for a fourth, the gaps of 11 monolayers were on average a fifth narrower than tunnelling spectra give on a substrate (which itself narrows them), and the ionisation energies of three dichalcogenides were within 0.15 eV of the usual values on a substrate, so that with the narrow gaps their affinities came out 0.4 to 0.6 eV too large, while wide-gap BN's ionisation energy was 1.5 eV too small. Those tests were all without HSE06."}, "notes": ["Here k is in the reciprocal vectors of the layer's cell.", "The layer's other figures leave out spin–orbit coupling.", "The shortest contact between the crystal's layers is O–O.", "The layer was relaxed with about 14 Å of vacuum between its images, keeping its symmetry, and wasn't tested for distortions or unstable vibrations. Its cell is converged to about 0.3% by its stress, with any steps made between relaxations in fixed cells.", "The space group and the ground state are the bulk crystal's, as are the sizes of the errors in the later notes, though their warnings about the method hold for the layer too.", "The remaining notes are on the crystal's structure and ground state.", "The gap in r²SCAN+rVV10 is typically 20 to 30% too narrow, by our tests.", "With spin–orbit coupling a gap in r²SCAN+rVV10 is usually too narrow, so it needn't be nearer the real one than the gap without."], "caution": "Some of these results are doubtful; see the notes after them.", "structure": {"free_layer": {"layer_group_in_its_standard_setting": "p-1", "cell": {"a": 6.619, "b": 9.482, "gamma": 96.44}, "columns": ["element", "x", "y", "height_Å"], "atoms": [["Sb", 0.2815, 0.4106, -3.067], ["Sb", 0.8338, 0.903, -2.568], ["Sb", 0.1662, 0.097, 2.568], ["Sb", 0.7185, 0.5894, 3.067], ["S", 0.1815, 0.1595, -5.239], ["S", 0.5125, 0.6814, -5.05], ["S", 0.7707, 0.5107, -3.675], ["S", 0.3998, 0.0551, -3.12], ["S", 0.4834, 0.724, -0.56], ["S", 0.8983, 0.2034, -0.515], ["S", 0.1017, 0.7966, 0.515], ["S", 0.5166, 0.276, 0.56], ["S", 0.6002, 0.9449, 3.12], ["S", 0.2293, 0.4893, 3.675], ["S", 0.4875, 0.3186, 5.05], ["S", 0.8185, 0.8405, 5.239], ["O", 0.177, 0.1327, -6.623], ["O", 0.4764, 0.7036, -6.417], ["O", 0.6982, 0.5766, -5.05], ["O", 0.2635, 0.3113, -4.93], ["O", 0.3752, 0.0747, -4.699], ["O", 0.0114, 0.1113, -4.396], ["O", 0.3443, 0.5953, -4.338], ["O", 0.5917, 0.8037, -4.259], ["O", 0.9429, 0.4426, -4.092], ["O", 0.5994, 0.4028, -3.286], ["O", 0.6228, 0.0562, -2.996], ["O", 0.2814, 0.9267, -2.723], ["O", 0.8049, 0.6226, -2.701], ["O", 0.3357, 0.1818, -2.489], ["O", 0.3561, 0.6489, -1.54], ["O", 0.9355, 0.326, -1.348], ["O", 0.9343, 0.069, -1.184], ["O", 0.6207, 0.8457, -1.138], ["O", 0.009, 0.7863, -0.789], ["O", 0.4145, 0.3558, -0.378], ["O", 0.6542, 0.1736, -0.291], ["O", 0.3458, 0.8264, 0.291], ["O", 0.5855, 0.6442, 0.378], ["O", 0.991, 0.2137, 0.789], ["O", 0.3793, 0.1543, 1.138], ["O", 0.0657, 0.931, 1.184], ["O", 0.0645, 0.674, 1.348], ["O", 0.6439, 0.3512, 1.54], ["O", 0.6643, 0.8182, 2.489], ["O", 0.1951, 0.3775, 2.701], ["O", 0.7186, 0.0733, 2.723], ["O", 0.3772, 0.9438, 2.996], ["O", 0.4006, 0.5972, 3.286], ["O", 0.0571, 0.5574, 4.092], ["O", 0.4083, 0.1963, 4.259], ["O", 0.6557, 0.4047, 4.338], ["O", 0.9886, 0.8887, 4.396], ["O", 0.6248, 0.9253, 4.699], ["O", 0.7365, 0.6887, 4.93], ["O", 0.3018, 0.4234, 5.05], ["O", 0.5236, 0.2964, 6.417], ["O", 0.8231, 0.8673, 6.623]], "relaxed_in": "r²SCAN+rVV10"}, "bulk_crystal": {"cell": {"a": 6.625, "b": 9.602, "c": 12.172, "alpha": 87.78, "beta": 83.79, "gamma": 83.77}, "sites": [["Sb", "2i", 0.211, 0.4079, 0.2856], ["Sb", "2i", 0.2356, 0.0819, 0.7436], ["S", "2i", 0.0878, 0.3231, 0.9243], ["S", "2i", 0.1097, 0.7005, 0.4563], ["S", "2i", 0.2863, 0.0247, 0.2078], ["S", "2i", 0.3464, 0.4357, 0.7556], ["S", "2i", 0.4301, 0.8091, 0.9096], ["S", "2i", 0.4722, 0.7721, 0.5469], ["O", "2i", 0.0026, 0.2937, 0.4357], ["O", "2i", 0.0548, 0.3405, 0.0404], ["O", "2i", 0.0667, 0.6255, 0.1454], ["O", "2i", 0.0818, 0.8239, 0.3876], ["O", "2i", 0.0891, 0.5694, 0.4009], ["O", "2i", 0.1129, 0.9655, 0.176], ["O", "2i", 0.1753, 0.1752, 0.8983], ["O", "2i", 0.2331, 0.5619, 0.7216], ["O", "2i", 0.2485, 0.1334, 0.2879], ["O", "2i", 0.272, 0.8993, 0.8556], ["O", "2i", 0.287, 0.4109, 0.8865], ["O", "2i", 0.299, 0.311, 0.7024], ["O", "2i", 0.3269, 0.8427, 0.6272], ["O", "2i", 0.3511, 0.6753, 0.4738], ["O", "2i", 0.3797, 0.7828, 0.0238], ["O", "2i", 0.3799, 0.092, 0.0929], ["O", "2i", 0.4093, 0.1442, 0.5287], ["O", "2i", 0.4009, 0.3499, 0.4057], ["O", "2i", 0.4305, 0.562, 0.2495], ["O", "2i", 0.448, 0.9139, 0.2375], ["O", "2i", 0.4889, 0.311, 0.1562]], "relaxed_in": "r²SCAN+rVV10", "starting_structure": "a measured one from the Crystallography Open Database"}}, "values": {"exfoliation_energy_meV_per_Å2": 22.1, "exfoliation_energy_meV_per_atom": 24, "layer_band_gap_eV": 5.03, "layer_gap_is_direct": null, "layer_least_direct_gap_eV": 5.1, "layer_least_direct_gap_at": "k = (0.5, −0.5)", "layer_band_gap_hse06_eV": 6.01, "layer_band_gap_with_spin_orbit_eV": 4.86, "layer_ionisation_energy_eV": 9.19, "layer_electron_affinity_eV": 4.16, "layer_magnetic_order": "none", "layer_thickness_between_outermost_nuclei_Å": 13.25, "layer_strain_when_freed_percent": {"least": -1.3, "greatest": -0.1}, "layer_spacing_in_the_crystal_Å": 12.1, "shortest_contact_between_layers_Å": 2.9}, "ground_state": {"method": "r²SCAN+rVV10", "program": "dft", "energy_above_hull_meV_per_atom": 0, "magnetic_order": "none"}, "notes_on_the_results": {"notes": ["The layer's gap comes out indirect, with its valence top at k = (0.5, −0.5) and its conduction bottom at Γ, but by under 0.1 eV, too little for the method to settle.", "In HSE06, by the DFT code, at the same positions and without spin–orbit coupling, the layer's gap is 6.01 eV, direct or nearly so. The crystal's gap in HSE06 is 5.98 eV.", "In the DFT code's r²SCAN+rVV10, the layer's gap is 4.86 eV with spin–orbit coupling and 5.03 eV without. The edges weren't searched for, so the gap with it may be narrower.", "The remaining notes are on the crystal's structure and ground state.", "The ground state's band edges weren't searched for again with spin–orbit coupling, so its gap with that may be too wide."]}, "run_times": {"this_property": ["r²SCAN+rVV10 single point, 6 runs (58 atoms): from 15 s (9 k-points, cell with vacuum) to 33 s (36 k-points) on 16 vCPUs (AMD EPYC), summing to 2.5 min.", "r²SCAN+rVV10 relaxation in a fixed cell, 5 runs (58 atoms, 12 k-points, cell with vacuum): from 51 s (9 steps) to 1.9 min (16 steps) on 16 vCPUs (AMD EPYC), summing to 6.0 min.", "r²SCAN+rVV10 single point with band energies, 4 runs (58 atoms, 12 k-points, cell with vacuum): from 56 s to 92 s (both of those: bands at 44 k-points) on 16 vCPUs (AMD EPYC), summing to 4.9 min.", "HSE06 single point with band energies, 2 runs (58 atoms): 53 s (8 k-points, bands at 4 k-points) and 72 s (6 k-points, bands at 2 k-points, cell with vacuum) on 32 vCPUs (AMD EPYC).", "r²SCAN+rVV10+SOC single point with band energies (58 atoms, 9 k-points, bands at 12 k-points, cell with vacuum): 3.3 min on 16 vCPUs (AMD EPYC).", "Together these used 5.6 vCPU-hours."]}}